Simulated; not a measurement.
{"formula": "MnAu4Zn5", "space_group": "P4/mmm", "property": "magnetic ground state among collinear orders", "method": {"name": "r²SCAN", "program": "dft", "known_error": "On metals of V to Ni other than oxides and halides in our tests, it told rightly whether a magnet has a net moment or is an antiferromagnet in 82 of 96, made strong magnets' net moments 14% too large on average, and gave moments to 13 of 22 that have no magnetic order. Its competing phases and elements may have used any of our builds. Put on one zero, their energies agreed within 0.13 meV per atom in nine of ten, but about one magnetic run in fifty ended in another state."}, "notes": ["The moments are spins alone, and a site's is that within a sphere whose radius is about 0.4 of its atom's shortest bond.", "The values with spin–orbit coupling rest on a further run, with no atom moved and the spins started along c. All the others leave it out.", "Plain r²SCAN's moments in the antiferromagnetic metals that we tested were about right where the measured ones are large, but 1 to 2 μB too high where those are about 2 μB or less. Plain r²SCAN also gives moments, small or large, to many metals that have no magnetic order."], "caution": "Some of these results are doubtful; see the notes after them.", "values": {"magnetic_order": "antiferromagnetic", "kind_of_order_is_decided_in_this_method": true, "net_moment_μB_per_formula_unit": 0.0, "site_moments_μB": {"Mn": [3.96, -3.96]}, "with_spin_orbit": {"sizes_of_spin_moments_μB": {"Mn": 3.96}}, "without_it_on_the_same_k_points": {"sizes_of_spin_moments_μB": {"Mn": 3.96}}, "list_of_orders": [{"order": "the ground state's order (spins opposed in all of the Mn–Mn pairs at 3.23 Å and none at 14.76 Å)", "energy_meV_per_magnetic_atom": -94}, {"order": "spins opposed in half of the Mn–Mn pairs at 3.23 Å and all at 14.76 Å", "energy_meV_per_magnetic_atom": -70}, {"order": "spins opposed in all of the Mn–Mn pairs at 3.23 Å and all at 14.76 Å", "energy_meV_per_magnetic_atom": -51}, {"order": "spins opposed in none of the Mn–Mn pairs at 3.23 Å and all at 14.76 Å", "energy_meV_per_magnetic_atom": -18.8}, {"order": "parallel spins", "energy_meV_per_magnetic_atom": 0}]}, "structure": {"cell": {"a": 3.218, "c": 14.863}, "sites": [["Mn", "1a", 0, 0, 0], ["Au", "2g", 0, 0, 0.1923], ["Au", "2g", 0, 0, 0.3969], ["Zn", "1d", 0.5, 0.5, 0.5], ["Zn", "2h", 0.5, 0.5, 0.096], ["Zn", "2h", 0.5, 0.5, 0.2968]], "relaxed_in": "r²SCAN", "starting_structure": "a calculated one from the Alexandria database"}, "ground_state": {"method": "r²SCAN", "program": "dft", "energy_above_hull_meV_per_atom": 36}, "notes_on_the_results": {"notes": ["By their coarse meshes of k-points, the list's energies can be several meV off.", "Spins are opposed in all of the Mn–Mn pairs at 3.22 Å and in none at 4.55 Å. The spins form alternating (110) layers, 2.3 Å apart.", "This is the lowest state found from 13 collinear starts. The list's distances and energies, per Mn, are from rougher runs with fewer k-points, on one structure close to the final one. With the two compared states relaxed and with the full k-points, this state lies 83 meV per Mn below parallel spins."]}}